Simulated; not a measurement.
{"formula": "BiSb3Te6", "space_group": "R3m", "property": "Seebeck coefficient against doping and temperature", "of": {"carriers": "electrons"}, "method": {"name": "Boltzmann equation at a constant relaxation time, on HSE06's bands with spin–orbit coupling, as our own script fitted them to its levels and r²SCAN's", "program": "The DFT code and BoltzTraP2 26.3.1", "known_error": "In our tests on five undoped semimetals at 300 K, it had the wrong sign in two, and missed the measured coefficients by 8 to 79 μV/K, while it gave another, Fe₂VAl, a false gap of about 1 eV. In later tests with the DFT code on ScAs and WSi₂, whose bands overlap by over 1 eV, it had the right signs, and missed their small coefficients by up to 7 μV/K. In our tests on 16 doped crystals with gaps under 1 eV in r²SCAN, it missed 66 measured coefficients by 20 μV/K in the median, and nine in ten by under 70. Our checks add no k-points between the lines that a note describes, so a value can occasionally be off by several times what they show, above all where many bands cross near an edge, as in a supercell."}, "notes": ["Each mass is that of one parabolic band with as many electrons and the same conductivity or Seebeck coefficient. Those are of the electrons alone, and count the undoped crystal's own among them.", "The values without an axis are for grains of all orientations side by side.", "While one sign of carrier conducts, the coefficient depends on how the relaxation time changes with energy, and not on its length. The second set of values has scattering in proportion to the density of states, which in doped crystals missed measurements by more, nearly always falling short, and sometimes had the wrong sign.", "Doping only moves the Fermi level in the static crystal's bands, which is crude at 10²¹ per cm³. Phonon drag and polarons are left out, and whether the crystal can be so doped or so heated isn't calculated.", "The remaining notes are on the crystal's structure and ground state.", "The ground state's two gaps alone don't show whether spin–orbit coupling has inverted the bands.", "Without spin–orbit coupling, the gap in r²SCAN+rVV10 of a compound of Pb, Bi or Po can be far wider than the real one, as it is in PbTe and Bi₂Te₃.", "With spin–orbit coupling a gap in r²SCAN+rVV10 is usually too narrow, unless the bands are inverted, so it needn't be nearer the real one than the gap without."], "caution": "Some of these results are doubtful; see the notes after them.", "structure": {"cell": {"a": 4.31, "c": 62.267}, "sites": [["Bi", "3a", 0, 0, 0], ["Sb", "3a", 0, 0, 0.1034], ["Sb", "3a", 0, 0, 0.4999], ["Sb", "3a", 0, 0, 0.6017], ["Te", "3a", 0, 0, 0.1937], ["Te", "3a", 0, 0, 0.2999], ["Te", "3a", 0, 0, 0.4097], ["Te", "3a", 0, 0, 0.6949], ["Te", "3a", 0, 0, 0.8017], ["Te", "3a", 0, 0, 0.9081]], "relaxed_in": "r²SCAN+rVV10", "starting_structure": "a calculated one from the Materials Project"}, "values": {"net_doping_per_cm3": [1e+18, 1e+19, 1e+20, 1e+21], "seebeck_coefficient_microvolt_per_K": {"300 K": [-99, -142, -52, null], "600 K": [66, -63, -91, null], "900 K": [48, 7, -116, null]}, "seebeck_coefficient_with_scattering_by_density_of_states_microvolt_per_K": {"300 K": [-194, -104, -26, null], "600 K": [-93, -113, -44, null], "900 K": [-78, -85, -58, null]}, "seebeck_coefficient_by_axis_microvolt_per_K": {"a": {"300 K": [-124, -143, -53, null], "600 K": [36, -83, -91, null], "900 K": [20, -18, -116, null]}, "c": {"300 K": [null, -123, -38, null], "600 K": [286, 172, -89, null], "900 K": [236, 210, null, null]}}, "conductivity_over_relaxation_time_1e18_per_ohm_m_s": {"300 K": [0.22, 1.2, 9.1, null], "600 K": [1.6, 1.8, 8.7, null], "900 K": [4.0, 4.0, 8.4, null]}, "conductivity_over_relaxation_time_by_axis_1e18_per_ohm_m_s": {"a": {"300 K": [0.31, 1.8, 13, null], "600 K": [2.2, 2.5, 12, null], "900 K": [5.3, 5.4, 12, null]}, "c": {"300 K": [0.052, 0.15, 1.4, null], "600 K": [0.59, 0.43, 1.2, null], "900 K": [1.5, 1.3, 1.4, null]}}, "undoped_seebeck_coefficient_microvolt_per_K": {"300 K": 128, "600 K": 83, "900 K": 52}, "undoped_seebeck_coefficient_with_scattering_by_density_of_states_microvolt_per_K": {"300 K": null, "600 K": -88, "900 K": -77}, "undoped_seebeck_coefficient_by_axis_microvolt_per_K": {"a": {"300 K": 95, "600 K": 53, "900 K": 25}, "c": {"300 K": 364, "600 K": 292, "900 K": 238}}, "undoped_conductivity_over_relaxation_time_1e18_per_ohm_m_s": {"300 K": 0.2, "600 K": 1.7, "900 K": 4.0}, "undoped_conductivity_over_relaxation_time_by_axis_1e18_per_ohm_m_s": {"a": {"300 K": 0.26, "600 K": 2.2, "900 K": 5.3}, "c": {"300 K": 0.073, "600 K": 0.62, "900 K": 1.5}}, "undoped_carriers_of_each_sign_per_cm3": {"300 K": 6.4e+17, "600 K": 7.1e+18, "900 K": 2.2e+19}, "fermi_level_above_the_conduction_band_bottom_eV": {"300 K": [-0.04, 0.03, 0.21, null], "600 K": [-0.03, 0.01, 0.2, null], "900 K": [0.0, 0.02, 0.17, null]}, "conductivity_mass_in_electron_masses": {"300 K": [0.22, 0.23, 0.31, null], "600 K": [0.26, 0.27, 0.32, null], "900 K": [0.31, 0.31, 0.35, null]}, "seebeck_mass_in_electron_masses": {"300 K": [0.29, 0.27, 0.38, null], "600 K": [0.3, 0.3, 0.35, null], "900 K": [0.34, 0.34, 0.38, null]}, "highest_power_factor_over_relaxation_time_1e10_W_per_m_K2_s": {"300 K": null, "600 K": null, "900 K": 27}, "doping_at_that_power_factor_per_cm3": {"300 K": null, "600 K": null, "900 K": 7e+20}, "seebeck_coefficient_at_that_power_factor_microvolt_per_K": {"300 K": null, "600 K": null, "900 K": -89}, "with_a_coefficient_of_at_least_100_microvolt_per_K": {"highest_power_factor_over_relaxation_time_1e10_W_per_m_K2_s": {"300 K": 2.5, "600 K": 7.4, "900 K": 14}, "doping_at_that_power_factor_per_cm3": {"300 K": 1e+19, "600 K": 8e+19, "900 K": 2e+20}, "seebeck_coefficient_at_that_power_factor_microvolt_per_K": {"300 K": -142, "600 K": -102, "900 K": -101}}, "gap_of_these_bands_eV": 0.13}, "ground_state": {"method": "r²SCAN+rVV10", "program": "dft", "energy_above_hull_meV_per_atom": 0, "magnetic_order": "none"}, "notes_on_the_results": {"notes": ["The bands are r²SCAN's, corrected by a fit to HSE06's own levels at 34 k-points. Near the edges the fit misses a point that is left out of it by about 6 meV, on average.", "The bands have a gap of 0.13 eV, against a gap of 0.09 eV in r²SCAN with spin–orbit coupling. A narrow gap or an overlap can change much with the method, and these results with it. HSE06 was made self-consistent on a thin k-mesh, which can widen a narrow gap by about 0.05 eV.", "The sums count the calculated bands' states within 1.2 eV of the band edges, with BoltzTraP2's limit on the Fermi function's argument (fd._FD_XMAX) set to 60. For the second set, our script finds the mean squared velocity at each energy in bins of 0.005 meV, on up to eight randomly shifted k-meshes.", "BoltzTraP2 interpolated the bands from 1,419 k-points that symmetry leaves distinct, and misses further points near the edges by about 2 meV. The crystal's lattice planes lie up to 20.8 Å apart, so each k-point near a band edge was put on a line of 16 across the zone, at right angles to those planes. As a check, the sums were repeated with lines of half as many, and with a Fourier series that is smoother from one line to the next, and on a coarser mesh of the interpolated bands, each time with other random shifts. That changes the given tables of Seebeck coefficients and conductivities by 4% or less, with a coefficient's size taken as at least 86 μV/K and at most 500. Any that it changes by over 5%, or doesn't give, is null, as is an axis's coefficient wherever its conductivity is. So is any mass or power factor that rests on one, or itself changes by over 10%, or whose best doping isn't settled.", "The undoped crystal's own electrons and holes change the coefficient by 10 μV/K or more up to 10¹⁸ per cm³ at 300 K, up to 10¹⁹ at 600 K and up to 10²⁰ at 900 K, and the second set's often at heavier doping and lower temperature too. Those values, of which some even have their sign reversed, hang on the gap, and on giving electrons and holes the same relaxation time.", "The undoped values hang on the gap, and the coefficient above all on the assumption that electrons and holes have the same relaxation time. At 600 and 900 K the two sets disagree even in its sign, so the bands alone don't settle it.", "A Seebeck coefficient is also null where the Fermi level would lie over 0.5 eV beyond the gap, which wasn't calculated.", "The highest power factor is sought among the dopings of 10¹⁷ to 10²¹ per cm³ that give the coefficient the carriers' own sign, and leave the Fermi level within 0.5 eV of the gap. At 900 K it is still rising at one of those limits. At 900 K its coefficient is under 100 μV/K in size, so the carriers' own conduction of heat would leave a poor thermoelectric."]}, "run_times": {"this_property": ["r²SCAN single point, 2 runs (10 atoms): 10 s (49 k-points) and 19 s (169 k-points) on 4 vCPUs (AMD EPYC).", "r²SCAN single point with band energies, 2 runs (10 atoms, 100 k-points): 12 s (bands at 3 k-points) and 29 s (bands at 48 k-points) on 4 vCPUs (AMD EPYC).", "r²SCAN+SOC single point with band energies, 20 runs (10 atoms, 64 k-points): from 16 s (bands at 4 k-points) to 6.2 min (bands at 89 k-points) on 16 vCPUs, summing to 41 min.", "Gaussian-process model of a hybrid's correction to the bands, 3 runs: 2 to 3 s each on 4 vCPUs (AMD EPYC), summing to 8 s.", "HSE06+SOC single point with band energies, 3 runs (10 atoms, 16 k-points, light settings): from 1.9 min (bands at 9 k-points) to 3.7 min (bands at 12 k-points) on 32 vCPUs (AMD EPYC), summing to 7.9 min.", "BoltzTraP2, band interpolation and Boltzmann transport, 4 runs (10 atoms, 22 bands): from 43 s (715 irreducible k-points) to 96 s (1,419 irreducible k-points) on 4 vCPUs (AMD EPYC), summing to 4.8 min.", "Together these used 15 vCPU-hours."]}}